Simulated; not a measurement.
{"step": "Ni(tmeda)Cl2* → Ni(CH3N(CH2)CH2CH2N(CH3)CH3)Cl2* + H*", "abbreviations": {"tmeda": "tetramethylethylenediamine, C6H16N2"}, "face": "NiAl(100)", "about": "Part of a network of reactions for the thermal atomic layer deposition of NiAl on itself. The slab was cut from the crystal at rev-vdW-DF2's lattice (a = 2.881 Å), and is 8.6 Å thick, with its lowest 57% of atoms held and Al outermost. In rev-vdW-DF2 its surface energy is 26% above that of the lowest face that was tried, (110), at chemical potentials midway between those of the film's equilibria with its two neighbouring solids. In rev-vdW-DF2's tests of this slab with Cl, CO and an adatom, a finer k-mesh than the energies' moved an energy of adsorption by up to 0.02 eV (1.4%), a wider cell (where the site was the same) by 0.007 eV (0.4%), and more held layers by 0.03 eV (1.9%), where the percentages are of those energies' mean size.", "method": "Plane-wave PAW DFT in our DFT code. rev-vdW-DF2 made the structures and vibrations, from starts that learned potentials proposed, and r²SCAN+rVV10, optB88-vdW and RPBE are single points on those structures. optB88-vdW is close kin to rev-vdW-DF2, so their agreement shows little, and RPBE has no dispersion, so it binds large fragments too weakly. A star marks what is adsorbed. Each fragment is alone in its cell on a clean face, where a film that grows is crowded and rough. Energies are electronic, with no zero-point energy unless they say so. The slab is Al72Ni54, with its lowest 72 atoms held, in a cell of 1.49 nm² by 30 Å, with a dipole correction. Its k-mesh is 2×2 shifted for structures and 3×3 shifted for energies, which are extrapolated from a Gaussian smearing of 0.2 eV. Each energy had a search for lower electronic states. rev-vdW-DF2's also tested for a magnet, and the other methods have spin only where it found one. Wavenumbers are with the slab held still, so by the reduced mass the stretch of a bond to one of its atoms is too low, by up to about half where that atom is much the lighter. Reactants and products are each at their lowest found, and apart, from runs that aren't among those timed here. For a metal complex that any cycle doses, a whole silane, H2, O2, O3 and N2O, that is only among the forms in which it lands from the gas. Free molecules and solids were relaxed in rev-vdW-DF2 too, in cells and meshes of their own, and each method has one cutoff for them and the slab. Atoms count as bonded within 1.22 times the sum of their covalent radii plus 0.1 Å, and hollows of different stacking aren't told apart.", "search": "The learned potential PET-MAD began 36 scans and 80 guesses with the bonds half made, and refined the lowest. Another learned potential climbed from 32 copies of the lowest tops. A second search began from a low pose of Ni(tmeda)Cl2* that DFT had relaxed. DFT tried 4 of the lowest paths, and a lower one may exist. Moves between sites and conformers are taken to be faster than the step. One calculator jumped between all these structures, which is the likely cause of any warning on its trajectory's energy.", "known_errors": ["Against 15 barriers of small molecules on Ru, Rh, Ir and NiAl, derived from measurements (three are those of functionals that match molecular beams, one of them RPBE), the mean absolute error was 0.41 eV (46% of the mean size) in rev-vdW-DF2, 0.50 (55%) in r²SCAN+rVV10, 0.35 (39%) in optB88-vdW and 0.16 (18%) in RPBE. On average rev-vdW-DF2 put the 7 from the gas 0.56 eV (77%) too low, the 5 splittings on the surface 0.29 eV (31%) too low and the 3 recombinations 0.28 eV (22%) too high. In rev-vdW-DF2, 29 differences between them of over 0.2 eV (0.87 on average) were 58% off, and 86% had the right sign. So rev-vdW-DF2 missed our pass mark (0.2 eV and 25%, with differences under 50% off and 85% right in sign). RPBE met it. Trends between faces are barely tested. No measured case had a halogen, a precursor or a large ligand, or was on Mo or a silicide.", "In all 26 whole reactions that were checked against tabulated enthalpies (of metal halides, carbonyls and RuO₄), all four methods put the way from the gaseous precursor to the film too far uphill, by a mean 1.6 to 1.9 eV a molecule (47% to 57% of the mean size). Their spread doesn't show this error, and how it's shared among the steps is unknown.", "A random 162 steps were searched again on PET-MAD alone, about three times as hard and from another seed. In rev-vdW-DF2 its top was over 0.1 eV lower (about 14% of a typical barrier) in 24, and that much higher in 11. Only 10 of the lower ones were converged saddles that lead to the products, and those were at most 0.5 eV lower.", "As a test of the program alone, VASP made r²SCAN+rVV10 single points on the same structures for 1099 steps of smaller fragments without spin. Its barriers differed from our DFT code's by a mean 0.004 eV (0.6% of their mean size), and by at most 0.03."], "outcome": "The top is a saddle that was converged on DFT's forces, with a negative curvature along its mode. DFT relaxations from its two sides gave the structures before and after it. Those could stop at 0.05 eV/Å, so either may be a shelf and no true minimum.", "top_above_the_reactants_eV": {"rev-vdW-DF2": 1.05, "r²SCAN+rVV10": 1.05, "optB88-vdW": 1.11, "RPBE": 1.22, "range": "0.17 eV, 15% of their mean size (0.06 eV without RPBE)"}, "top_above_the_free_molecule_eV": {"rev-vdW-DF2": -4.16, "r²SCAN+rVV10": -3.8, "optB88-vdW": -4.21, "RPBE": -2.08, "range": "2.13 eV, 60% of their mean size (0.41 eV without RPBE)", "signs": "agree"}, "reaction_energy_eV": {"rev-vdW-DF2": -0.83, "r²SCAN+rVV10": -0.92, "optB88-vdW": -0.9, "RPBE": -0.69, "range": "0.23 eV, 28% of their mean size (0.09 eV without RPBE)", "signs": "agree"}, "rates": {"about": "By transition-state theory, at kT/h over the highest in free energy of the top and the two sides, with no tunnelling, diffusion or count of equivalent paths. Where two fragments meet, a constant is per site, and is to be multiplied by both coverages. The adsorbate's atoms vibrate harmonically on a rigid slab, with imaginary modes and those under 50 cm⁻¹ raised to that, which understates the entropy of what is loosely bound.", "°C": [200, 300, 400], "forward": {"rev-vdW-DF2_zero_point_change_to_the_top_eV": -0.21, "rev-vdW-DF2_prefactor_over_the_top_at_300_°C_per_s": "3.2e+12", "log10_rate_constant_per_s": {"rev-vdW-DF2": [3.6, 5.2, 6.3], "r²SCAN+rVV10": [3.5, 5.1, 6.3], "optB88-vdW": [2.9, 4.6, 5.8], "RPBE": [1.7, 3.6, 5.0], "range": [1.9, 1.6, 1.3], "range_without_RPBE": [0.7, 0.6, 0.5]}}, "backward": {"rev-vdW-DF2_zero_point_change_to_the_top_eV": -0.06, "rev-vdW-DF2_prefactor_over_the_top_at_300_°C_per_s": "7.9e+12", "log10_rate_constant_per_s": {"rev-vdW-DF2": [-6.6, -3.1, -0.7], "r²SCAN+rVV10": [-7.5, -3.9, -1.4], "optB88-vdW": [-7.9, -4.2, -1.7], "RPBE": [-6.9, -3.4, -0.9], "range": [1.3, 1.1, 1.0], "range_without_RPBE": [1.3, 1.1, 1.0]}}, "from_the_gas": {"about": "Of an ideal gas that is trapped at every collision, and then either leaves or takes this step, on 15 sites a nm².", "collisions_per_site_and_s_at_10_Pa": [5200.0, 4700.0, 4300.0], "log10_chance_per_collision": {"rev-vdW-DF2": [0.0, 0.0, 0.0], "r²SCAN+rVV10": [0.0, 0.0, 0.0], "optB88-vdW": [0.0, 0.0, 0.0], "RPBE": [0.0, 0.0, 0.0], "range": [0.0, 0.0, 0.0], "range_without_RPBE": [0.0, 0.0, 0.0]}}}, "in_rev-vdW-DF2": {"apart": {"Ni(tmeda)Cl2*": "Ni to 4 Al; N to 1 Al; Cl to 1 Al (×2)", "Ni(CH3N(CH2)CH2CH2N(CH3)CH3)Cl2*": "Ni to 4 Al and 1 Ni; C to 1 Al; N to 1 Al; Cl to 1 Al (×2)", "H*": "H to 1 Al"}, "along_the_path": {"before": {"eV_against_the_top_on_the_structures_mesh": -1.05, "parting_C18–H20_Å": 1.1, "bonded": "Ni to 4 Al; N to 1 Al; Cl to 1 Al (×2)"}, "top": {"eV_against_the_top_on_the_structures_mesh": 0.0, "parting_C18–H20_Å": 1.48, "bonded": "Ni to 4 Al and 1 Ni; N to 1 Al; C to 1 Al; H to 1 Al; Cl to 1 Al (×2)"}, "after": {"eV_against_the_top_on_the_structures_mesh": -1.84, "parting_C18–H20_Å": 3.12, "bonded": "Ni to 4 Al and 1 Ni; N to 1 Al; C to 1 Al; H to 1 Al; Cl to 1 Al (×2)"}}, "at_the_top": {"bonds_to_the_slab_Å": {"Ni1–Al(s)": [2.37, 2.41, 2.64, 2.65], "Ni1–Ni(s)": [2.76], "N17–Al(s)": [2.21], "C18–Al(s)": [2.26], "H20–Al(s)": [1.93], "Cl26–Al(s)": [2.25], "Cl27–Al(s)": [2.26]}, "own_bonds_Å": {"Ni1–N6": 2.15, "C2–N6": 1.48, "N6–C7": 1.49, "N6–C11": 1.48, "C11–C14": 1.52, "C14–N17": 1.5, "N17–C18": 1.5, "N17–C22": 1.49, "Ni1–Cl26": 2.6, "Ni1–Cl27": 2.51}, "bader_charge_e": -2.98, "bader_charges_e": {"Ni1": -0.65, "C2": 0.3, "N6": -0.92, "C7": 0.28, "C11": 0.29, "C14": 0.27, "N17": -1.08, "C18": -0.13, "C22": 0.27, "Cl26": -0.8, "Cl27": -0.79}, "work_function_eV": {"clean": 4.24, "with_it": 3.31}, "d_band_centre_of_the_bonded_atoms_when_clean_eV": -1.97, "largest_move_of_a_slab_atom_Å": 0.18, "wavenumbers_cm-1": "1402i 62 67 74 100 103 111 131 140 149 160 175 185 204 217 232 246 251 260 277 291 302 336 340 360 446 458 492 507 530 612 777 795 839 870 931 967 990 1009 1047 1059 1073 1088 1109 1119 1152 1168 1208 1223 1233 1255 1295 1322 1377 1387 1388 1405 1411 1418 1425 1430 1436 1438 1441 1448 1456 2816 2855 2885 2887 2891 2896 2908 2933 2948 2982 2986 3017 3018 3059 3064", "structure_Å": "Ni1 0.00 0.00 1.43; C2 0.62 0.10 4.37; H3 1.30 -0.74 4.20; H4 0.92 0.64 5.29; H5 -0.40 -0.29 4.48; N6 0.65 1.03 3.21; C7 -0.27 2.15 3.50; H8 -1.30 1.77 3.58; H9 -0.22 2.89 2.69; H10 0.02 2.64 4.45; C11 2.00 1.63 3.09; H12 2.19 2.23 4.00; H13 1.97 2.33 2.24; C14 3.13 0.63 2.88; H15 2.78 -0.23 2.28; H16 3.50 0.23 3.84; N17 4.30 1.23 2.17; C18 5.38 0.20 2.09; H19 5.42 -0.40 3.02; H20 4.75 -0.92 1.36; H21 6.36 0.73 2.03; C22 4.79 2.40 2.96; H23 5.73 2.76 2.52; H24 4.97 2.09 4.00; H25 4.05 3.21 2.93; Cl26 -2.44 -0.15 2.33; Cl27 0.17 -2.35 2.29; Ni(s) -0.27 -0.24 -1.30; Al(s) -0.13 1.85 -0.03; Al(s) 1.84 -0.20 -0.10; Al(s) -2.26 -0.18 0.09; Al(s) -0.16 -2.26 0.06; Al(s) 3.90 1.80 0.06; Al(s) 5.91 -0.29 -0.05"}}, "notes": ["Whatever has over nine atoms other than H is in a wider cell than the rest. Each energy is taken against its own cell's clean slab."], "doubts": ["Some of these results are doubtful; see the notes after them."], "notes_on_the_results": {"doubts": ["Each method takes the free molecule at its own lowest spin, with 0 unpaired electrons in rev-vdW-DF2, but 2 in r²SCAN+rVV10 and 2 in RPBE. On the surface they all began from rev-vdW-DF2's spin, so one that favours another may bind it too weakly, by up to several tenths of an eV.", "On PET-MAD the molecule broke as it landed in 37 of 112 tries, so it probably also has a faster way to split than this one."]}, "run_times": ["a search for a fragment's poses with the learned potential PET-MAD (153 atoms): 1,703 s on 16 vCPUs (AMD EPYC).", "a search for a step's saddles with the learned potential PET-MAD, 2 runs (153 atoms): 1,584 to 5,054 s each on 16 vCPUs (AMD EPYC).", "rev-vdW-DF2 search for a saddle and its ends in our DFT code, with the learned potential PET-MAD choosing the steps, 2 runs (153 atoms): 1,075 to 8,328 s each on 16 vCPUs (AMD EPYC, Intel Xeon).", "rev-vdW-DF2 relaxation of a slab in our DFT code (126 atoms): 69 s on 16 vCPUs (Intel Xeon).", "rev-vdW-DF2 single point on a slab in our DFT code, with a search for lower electronic states, 2 runs (126 atoms): 56 to 1,028 s each on 16 vCPUs (Intel Xeon).", "r²SCAN+rVV10 single point on a slab in our DFT code, with a search for lower electronic states, 2 runs (126 to 153 atoms): 351 to 375 s each on 16 vCPUs (AMD EPYC).", "optB88-vdW single point on a slab in our DFT code, with a search for lower electronic states, 2 runs (126 to 153 atoms): 121 to 435 s each on 16 vCPUs (AMD EPYC, Intel Xeon).", "RPBE single point on a slab in our DFT code, with a search for lower electronic states, 2 runs (126 to 153 atoms): 76 to 80 s each on 16 vCPUs (AMD EPYC).", "searches for saddles and their ends with a learned potential, and not DFT (153 atoms): 25 s on one shared H100.", "rev-vdW-DF2 relaxation of a held top in our DFT code, with the learned potential PET-MAD choosing the steps (153 atoms): 337 s on 16 vCPUs (AMD EPYC).", "a run of our DFT code that needed more memory (153 atoms): 992 s on 16 vCPUs (AMD EPYC).", "rev-vdW-DF2 single point on a slab in our DFT code, with a search for lower electronic states (153 atoms): 308 s on 32 vCPUs (AMD EPYC).", "rev-vdW-DF2 force constants of an adsorbate by finite differences in our DFT code, 5 runs (153 atoms): 756 to 1,302 s each on 16 vCPUs (AMD EPYC, Intel Xeon)."]}